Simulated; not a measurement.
{"formula": "SrAg2InSn", "space_group": "Imm2", "property": "relaxed structure and formation energy", "method": {"name": "r²SCAN", "program": "dft", "known_error": "On alloys and other crystals with few anions or none in our tests, it missed measured formation enthalpies by 0.05 eV per atom and volumes by 1.5% on average. Its competing phases and elements may have used any of our builds. Put on one zero, their energies agreed within 0.13 meV per atom in nine of ten, but about one magnetic run in fifty ended in another state."}, "notes": ["A learned potential took the relaxation's first steps, and DFT finished it. No distortion of lower symmetry was looked for, except any that an order of spins or orbitals brings, so the crystal may be unstable against one.", "The values with spin–orbit coupling rest on a further run, with no atom moved. All the others leave it out.", "The hull is built from a list of measured and predicted phases of these elements, in the same method. Most of those were relaxed by a learned potential and then loosely by DFT, which in a few left the potential's cell as it was.", "In our tests the cohesive energies of 22 transition metals missed by 0.4 eV per atom on average, and a compound carries its elements' errors in proportion.", "The states at the Fermi level are averaged over about 0.1 eV.", "A label such as Ag1 counts that element's sites, in the structure's order.", "The formation energy is relative to fcc Sr (ferromagnetic in r²SCAN, unlike the real metal; the moments lower that metal by about 8 meV per Sr atom), fcc Ag, tetragonal In and grey Sn.", "Our list of phases has no other structure of this formula, so none was compared.", "r²SCAN puts grey tin, the reference for Sn, about 0.1 eV per atom too far below white tin, the metal (against the real difference in Mehl et al., arXiv:2010.07168). So a metal's formation energy can be about 0.1 eV too high for each Sn atom, as our fit to measured intermetallics also finds, with a wide scatter. That changes its energy above the hull only where elemental Sn is a competing phase."], "structure": {"cell": {"a": 4.547, "b": 4.708, "c": 11.974}, "sites": [["Sr", "2a", 0, 0, 0], ["Ag", "2a", 0, 0, 0.3836], ["Ag", "2b", 0, 0.5, 0.7395], ["In", "2b", 0, 0.5, 0.2609], ["Sn", "2a", 0, 0, 0.6102]], "relaxed_in": "r²SCAN", "before_relaxation": {"source": "a calculated one from the Alexandria database", "space_group": "Imm2", "cell": {"a": 4.562, "b": 4.621, "c": 12.391}, "sites": [["Sr", "2a", 0, 0, 0], ["Ag", "2a", 0, 0, 0.3917], ["Ag", "2b", 0, 0.5, 0.7472], ["In", "2b", 0, 0.5, 0.2624], ["Sn", "2a", 0, 0, 0.6129]]}}, "values": {"formation_energy_eV_per_atom": -0.353, "energy_above_hull_meV_per_atom": 39, "cohesive_energy_eV_per_atom": 2.99, "band_gap_eV": 0.0, "states_at_fermi_level_per_eV_per_atom": 0.4, "unenhanced_sommerfeld_coefficient_mJ_per_K2_per_mol_of_atoms": 0.95, "density_g_per_cm3": 6.96, "volume_Å3_per_atom": 25.63, "magnetic_order": "none", "formation_energy_with_spin_orbit_eV_per_atom": -0.355, "band_gap_with_spin_orbit_eV": 0.0, "states_at_fermi_level_with_spin_orbit_per_eV_per_atom": 0.4, "dimensions_of_bonding": 3, "is_polar": true, "nearest_neighbours_Å": {"Ag–Sn": 2.71, "Ag–In": 2.77, "Sr–Sn": 3.53}, "neighbours": {"Sr": "4 Sn at 3.53 Å, 8 Ag (4 at 3.56, 2 at 3.66 and 2 at 3.91 Å) and 4 In (2 at 3.66 and 2 at 3.91 Å)", "Ag1": "1 Sn at 2.71 Å, 2 In at 2.77 Å, 2 Ag at 2.85 Å and 4 Sr at 3.56 Å", "Ag2": "2 Sn at 2.82 Å, 2 Ag at 2.85 Å, 4 In at 3.28 Å and 4 Sr (2 at 3.66 and 2 at 3.91 Å)", "In": "6 Ag (2 at 2.77 and 4 at 3.28 Å), 2 Sn at 2.90 Å and 4 Sr (2 at 3.66 and 2 at 3.91 Å) [distorted cuboctahedron]", "Sn": "3 Ag (1 at 2.71 and 2 at 2.82 Å), 2 In at 2.90 Å and 4 Sr at 3.53 Å"}, "lowest_mixture_of_other_formulas": [{"formula": "SrAgIn2Sn", "space_group": "I4mm", "share_of_atoms": 0.429, "formation_energy_eV_per_atom": -0.435, "structure_is_by_analogy": true}, {"formula": "SrAgSn", "space_group": "Imm2", "share_of_atoms": 0.343, "formation_energy_eV_per_atom": -0.578, "structure_is_by_analogy": true}, {"formula": "Ag7In", "space_group": "Fm-3m", "share_of_atoms": 0.229, "formation_energy_eV_per_atom": -0.032, "structure_is_from": "Alexandria"}], "energy_above_that_mixture_meV_per_atom": 39}, "notes_on_the_results": {"notes": ["No lower state came from starting with parallel spins."]}, "run_times": {"relaxation_and_ground_state": ["The learned potential PET-MAD, first guess at the structure, which DFT may not use (5 atoms): 12 s on 4 vCPUs (AMD EPYC).", "r²SCAN single point, 5 runs (5 atoms): from 10 s (243 k-points, light settings) to 27 s (864 k-points) on 4 vCPUs (AMD EPYC), summing to 85 s.", "r²SCAN relaxation (5 atoms, 288 k-points, 8 steps): 34 s on 4 vCPUs (AMD EPYC).", "r²SCAN single point with band energies (5 atoms, 432 k-points, bands at 258 k-points): 42 s on 4 vCPUs (AMD EPYC).", "r²SCAN single point with density of states (5 atoms, 147 k-points, 1,176-point k-mesh for the density of states): 26 s on 4 vCPUs (AMD EPYC).", "r²SCAN+SOC single point with density of states (5 atoms, 147 k-points, 1,176-point k-mesh for the density of states): 19 s on 16 vCPUs (AMD EPYC).", "Together these used 18 vCPU-minutes."]}}